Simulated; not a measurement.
{"formula": "K3HCl2", "space_group": "P-3m1", "property": "effective masses", "method": {"name": "r²SCAN+rVV10 without spin–orbit coupling or phonons, as the bare bands' conductivity masses, averaged over each edge's carriers at 300 K", "program": "The DFT code and BoltzTraP2 26.3.1", "known_error": "We have no test on bands as narrow as its holes', whose masses depend strongly on the functional, and whose real carriers often hop as small polarons, while in our tests the electrons' masses of 12 semiconductors were 8% off HSE06's."}, "notes": ["A carrier's mass is the harmonic mean over directions.", "The distance to the next band is the least at one k-point, among the states within 0.1 eV of the edge.", "Values are capped at 50 mₑ. A heavier mass is only rough, and the interpolation's noise can make it far too light.", "The remaining notes are on the crystal's structure and ground state.", "The gap in r²SCAN+rVV10 is typically 20 to 30% too narrow, by our tests."], "values": {"electron_mass_mₑ": 0.49, "electron_masses_by_direction_mₑ": {"in the ab plane": 0.53, "along c": 0.43}, "electron_density_of_states_mass_mₑ": 0.49, "effective_density_of_conduction_states_at_300_K_per_cm3": 8.6e+18, "conduction_bottom_at": "A", "distance_to_the_next_conduction_band_eV": 1.4, "hole_mass_mₑ": 6.1, "hole_masses_by_direction_mₑ": {"in the ab plane": 4.1, "along c": "over 50"}, "hole_density_of_states_mass_mₑ": 11, "effective_density_of_valence_states_at_300_K_per_cm3": 8.9e+20, "valence_top_at": "H", "distance_to_the_next_valence_band_eV": 1.99}, "structure": {"cell": {"a": 4.279, "c": 10.539}, "sites": [["K", "1a", 0, 0, 0], ["K", "2d", "1/3", "2/3", 0.353], ["H", "1b", 0, 0, 0.5], ["Cl", "2d", "1/3", "2/3", 0.8236]], "relaxed_in": "r²SCAN+rVV10", "starting_structure": "a calculated one from the Open Quantum Materials Database"}, "ground_state": {"method": "r²SCAN+rVV10", "program": "dft", "energy_above_hull_meV_per_atom": 12, "magnetic_order": "none"}, "notes_on_the_results": {"notes": ["Holes, whose edge lies at H: 4.09 mₑ in the ab plane and 11000 along c, with a harmonic mean of 6.13. Their density-of-states mass, with all bands and valleys, is 10.8 mₑ. At the edge's own wavevector, the next band lies 2.33 eV lower. Among the states within 0.1 eV of the edge, that vertical distance falls to about 1.99 eV."]}, "run_times": {"this_property": ["r²SCAN+rVV10 single point with band energies, 3 runs (6 atoms, 81 k-points): from 8 s (bands at 50 k-points) to 15 s (bands at 55 k-points) on 4 vCPUs (Intel Xeon), summing to 31 s.", "r²SCAN+rVV10 single point with band energies, 3 runs (6 atoms, 81 k-points): from 4 s (bands at 320 k-points) to 7 s (bands at 212 k-points) on 16 vCPUs (Intel Xeon), summing to 15 s.", "BoltzTraP2, band interpolation and Boltzmann transport (6 atoms, 2 bands, 277 irreducible k-points): 5 s on 4 vCPUs (AMD EPYC).", "Together these used 6.4 vCPU-minutes."]}}